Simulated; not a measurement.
{"film": "amorphous In–Ga–Zn oxide (In:Ga:Zn = 1:3:2)", "defect": "an oxygen vacancy", "method": "Plane-wave PAW DFT in VASP 6.6.1, with the potentials In_d, Ga_d_GW, Zn, O and H, at 450 eV, in a periodic amorphous cell of about 72 metal atoms, made self-consistent at the one k-point (¼, ¼, ¼). Each run begins with a rough one in PBEsol, which in a charged cell gives a BRMIX warning, as it starts from neutral atoms. Every run is a single point at a structure that r²SCAN relaxed in our DFT code, in a cell that a learned potential had quenched. A defect's structure is a minimum from a search about one site. It needn't be the lowest there, nor its charge the stable one. The cell has one defect for about 100 O, and a uniform background cancels any charge. Its O are matched to the perfect film's by the least movement, which also names any vacant site, and a distance from the defect is from the nearest of that site and its H. r²SCAN and LAK are meta-GGAs, and HSE06 is a screened hybrid. A shift is a core electron's binding energy, as XPS sees it, less its element's mean in the perfect cell. An initial-state shift has no hole, and is that of the depth of r²SCAN's 1s level, for the metals too. A shift with the hole comes from the cost in total energy of taking an electron from one atom's O 1s, In 3d, Ga 2p or Zn 2p shell and out of the cell, while the valence electrons relax, without spin, and the atoms and the other core electrons are held. That cost less the 1s level's depth is set against its mean over eight O, or two atoms of that metal, drawn at random from the perfect cell, and the difference is added to the initial-state shift. A defect's cell is aligned with the perfect one on the levels of the half of the atoms that lie furthest from the defect. The atoms described are any hydroxyl's O, the nearest metal to any H on metal and, where electrons are trapped, the nearby metal or pair of metals whose spheres gain most s electrons in r²SCAN. Beside an H, those must also match the metals that hold the electrons in our DFT code. If that leaves no O or no metal, the most changed one is added, which is that within 4 Å whose 1s level the defect moves most, up or down. In, Ga and Zn count as bonded to O within 2.65, 2.35 and 2.5 Å, and to H within 2.45, 2.2 and 2.25, and H to O within 1.3.", "film's_making": "The film is modelled by 8 cubic, periodic and stoichiometric cells of 168 atoms, with no surface and no hydrogen of their own. A learned potential cooled each from a melt, at 10 K/ps from 1,900 to 700 K, at no pressure. r²SCAN relaxed the cells to zero pressure, though a cube keeps a shear stress of about 1 GPa, and aged them: it put a vacancy (neutral, and +2) or a proton at each O, or a hydride beside each metal atom, relaxed, undid that and relaxed again, and kept any form that was over 0.04 eV lower with no O–O or metal–metal bond. A wider search can still find lower ones. A sputtered or ALD film isn't made so, and its structure may differ.", "known_errors": "An initial-state shift can have the wrong sign beside a defect: in our first 450 or so defects, r²SCAN's hole added 0.4 to 1.0 eV at a hydroxyl, and took 0.3 to 1.0 eV from a metal with trapped electrons, 0.2 ± 0.1 from a hydride's metal and 0.1 ± 0.2 from an O beside a vacancy. Beside a charged defect that was alone, with no free carriers, the shifts would be roughly 0.2 eV higher for each positive charge and lower for each negative one, which can be 100% of them, and that isn't added. The few drawn atoms leave the zero of the shifts with a hole unsure by about 0.04 eV, or 8% of a shift of 0.5 eV. In five defects' cells, a cutoff of 600 eV or four k-points moved r²SCAN's shifts by at most 0.01 eV, or 2% of their mean size. Between gases, such shifts were within about 5% of those of PySCF with all electrons, though each metal had only two or three gases. No larger cell was tried, and no second code has repeated a film.", "lab_check": "Against hydroxyls' measured O 1s shifts in eight crystalline hydroxides and oxyhydroxides, r²SCAN's were 14% (0.16 eV) off on average, mostly too small, which passes our bar of 25%. LAK's and HSE06's were 12% off. In amorphous InGaZnO₄, ZnGa₂O₄ and ZnAl₂O₄, seven separations of O 1s from a metal's line, less the same in that metal's own oxide, were 92% (0.23 eV) off in r²SCAN, which misses that bar, though the sources themselves scatter by 0.1 to 0.3 eV. The shifts of metal–metal bonds in GaSe and InSe had the right sign and were 33% too small, but are too few for a test. No shift at a vacancy or a hydride was checked.", "series": "XPS shifts: oxygen vacancies in amorphous In–Ga–Zn oxide (In:Ga:Zn = 1:3:2)", "cell": {"name": "cell 3, site 72", "atoms_with_no_defect": "In12 Ga36 Zn24 O96", "side_Å": 12.78, "film's_density_g/cm³": 5.48}, "charge": "+2", "metals_about_the_vacant_site_in_the_perfect_film": "In2Zn", "atoms_within_4_Å_of_the_defect_or_described_below,_by_their_numbers_in_this_cell,_xyz_in_Å": "the vacant site: 0.00 0.00 0.00; O 160: -1.75 -0.60 -0.97; In 8: 0.00 -0.93 -2.02; O 143: 1.58 -1.68 -0.65; In 3: 1.87 -0.98 1.34; Zn 70: -1.07 2.48 0.44; O 79: 1.47 0.79 2.57; O 98: 3.00 0.75 0.49; O 99: 0.98 2.95 0.42; O 74: 1.73 0.17 -2.61; O 103: -0.77 2.58 -1.62; O 164: -1.06 1.84 2.35; O 73: 0.57 -1.54 2.91; Ga 45: -0.20 0.45 3.36; O 158: -2.96 1.79 0.43; Ga 27: 2.20 2.20 1.64; Ga 24: -2.74 -2.15 -0.47; Ga 22: -3.29 0.70 -1.12; O 80: -0.52 -3.07 -1.71; Zn 64: -1.20 -2.21 2.57; Zn 58: 3.02 1.42 -1.36; O 120: -1.86 -2.94 0.96; Ga 15: 1.15 -3.48 -0.99; O 111: -1.84 -0.50 3.40; Ga 40: 0.80 3.62 -1.43; Zn 63: -3.03 0.80 2.45", "about_this_form": ["The film doesn't go back once this defect is undone, so its changes include a lasting rearrangement."], "atoms": [{"line": "O 1s of atom 98", "is": "the most changed O within 4 Å", "neighbours_(and_how_many_O_each_metal_has)": "Ga at 1.89 Å (4 O), Zn at 1.97 Å (4 O), Ga at 2.01 Å (5 O), In at 2.23 Å (5 O)", "from_the_defect_Å": 3.13, "in_the_perfect_film": "Ga at 1.88 Å (5 O), Zn at 1.91 Å (4 O), Ga at 2.00 Å (5 O), In at 2.19 Å (6 O)", "moved_from_there_Å": 0.14, "initial-state_shift_in_r²SCAN_eV": 0.72, "of_which_the_change_from_the_perfect_film_eV": 0.64, "shift_with_the_hole_eV": {"r²SCAN": 0.75, "LAK": 0.75, "HSE06": 0.78}}, {"line": "Zn 2p of atom 70", "is": "the most changed metal within 4 Å", "neighbours": "O at 2.01, 2.01, 2.09, 2.10 and 2.21 Å; nearest metal Ga at 2.88 Å", "from_the_defect_Å": 2.74, "in_the_perfect_film": "O at 1.93, 1.97, 2.00, 2.10 and 2.38 Å; nearest metal Ga at 3.04 Å", "moved_from_there_Å": 0.8, "initial-state_shift_in_r²SCAN_eV": 0.27, "of_which_the_change_from_the_perfect_film_eV": 0.67, "shift_with_the_hole_eV": {"r²SCAN": 0.32, "LAK": 0.37, "HSE06": 0.33}}], "other_atoms_within_4_Å": {"columns": "the atom (and its neighbours), its distance from the defect in Å, its initial-state shift in r²SCAN, and the change in that from the perfect film, in eV", "rows": ["O 160 (InGa2) 2.09 0.19 0.36", "In 8 (5 O, was 6 O) 2.22 0.49 0.48", "O 143 (In2Ga, was In3Ga) 2.39 0.51 0.47", "In 3 (5 O, was 6 O) 2.50 0.43 0.58", "O 79 (InGa2) 3.06 -0.10 0.64", "O 99 (Ga3Zn) 3.13 0.20 0.26", "O 74 (In2GaZn) 3.13 0.66 0.44", "O 103 (Ga2Zn) 3.15 0.31 0.18", "O 164 (Ga2Zn2, was Ga2Zn) 3.16 -0.18 0.16", "O 73 (InGaZn2) 3.34 0.18 0.04", "Ga 45 (5 O) 3.40 0.30 0.38", "O 158 (Ga2Zn2) 3.49 0.44 0.31", "Ga 27 (5 O) 3.51 0.34 0.45", "Ga 24 (4 O) 3.52 0.69 0.28", "Ga 22 (5 O) 3.55 0.17 0.37", "O 80 (InGa2) 3.55 0.19 0.19", "Zn 64 (4 O) 3.60 -0.07 -0.07", "Zn 58 (4 O) 3.60 -0.06 0.22", "O 120 (Ga2Zn) 3.60 0.27 -0.09", "Ga 15 (4 O) 3.79 -0.03 0.22", "O 111 (InGaZn2) 3.90 0.10 0.02", "Ga 40 (5 O) 3.97 -0.20 0.06", "Zn 63 (5 O, was 4 O) 3.98 -0.02 0.08"]}, "initial-state_shifts_in_r²SCAN_of_the_cell's_95_O": {"mean_change_from_the_perfect_film_of_the_13_within_4_Å_eV": 0.28, "greatest_eV": {"here": 1.02, "at_the_same_sites_in_the_perfect_film": 0.83}, "number_over_+0.8_eV": {"here": 2, "at_the_same_sites_in_the_perfect_film": 1}}, "rough_addition_to_the_shifts_beside_the_defect_if_it_were_alone,_with_no_background_or_free_carriers,_as_a_point_charge_in_the_film's_calculated_static_permittivity_eV": 0.46, "mean_seconds_for_one_hole_on_16_vCPUs,_with_the_last_two_starting_from_r²SCAN's_orbitals": {"the start in PBEsol": 395, "r²SCAN": 544, "LAK": 409, "HSE06": 3154}, "run_times": ["r²SCAN ground state, with core levels and field gradients, in VASP, 2 runs (167 to 168 atoms): 695 to 757 s each on 16 vCPUs (AMD EPYC).", "single points with a core hole in r²SCAN, then LAK, then HSE06, in VASP, 2 runs (167 atoms): 3,860 to 5,149 s each on 16 vCPUs (AMD EPYC).", "LAK ground state, with core levels and field gradients, in VASP (167 atoms): 694 s on 16 vCPUs (Intel Xeon).", "HSE06 ground state, with core levels and field gradients, in VASP (167 atoms): 2,698 s on 16 vCPUs (Intel Xeon)."]}